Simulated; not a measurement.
{"formula": "Sr2Pt4Sn3Si", "space_group": "P-4m2", "property": "Mössbauer parameters", "of": {"nucleus": "119Sn"}, "method": {"name": "r²SCAN", "program": "dft", "known_error": "In our tests its isomer shifts missed 27 measured ones by 0.12 mm/s on average, and its splittings were typically a quarter off, and too large for tin(II)."}, "notes": ["The parameters are for atoms at rest. Velocities are for the γ ray of 23.87 keV. The splitting has the sign of eQVzz, for the excited level's tabulated quadrupole moment Q of −132 mb (Stone, IAEA, INDC(NDS)-0833, 2021). A site's number counts its element's sites in the structure's order.", "The isomer shift is against CaSnO₃ or SnO₂, from the density at the nucleus by a straight line that is fitted to the measured shifts of 27 sites. How well it ranks similar crystals hasn't been tested.", "Spin–orbit coupling is left out, which can move the gradients at and beside Pt and Sn. In our tests it moved some heavy elements' by next to nothing, and Bi's in Bi₂Se₃ by over half."], "structure": {"cell": {"a": 4.585, "c": 10.513}, "sites": [["Sr", "2g", 0, 0.5, 0.2534], ["Pt", "1a", 0, 0, 0], ["Pt", "1b", 0.5, 0.5, 0], ["Pt", "2g", 0, 0.5, 0.6149], ["Sn", "1c", 0.5, 0.5, 0.5], ["Sn", "2g", 0, 0.5, 0.8702], ["Si", "1d", 0, 0, 0.5]], "relaxed_in": "r²SCAN", "starting_structure": "a calculated one from the Alexandria database"}, "values": {"sites": {"Sn1": {"isomer_shift_mm_per_s": 1.64, "quadrupole_splitting_mm_per_s": 0.85, "Vzz_1e21_V_per_m2": -10.3, "asymmetry": 0, "Vzz_axis": "along c"}, "Sn2": {"isomer_shift_mm_per_s": 1.69, "quadrupole_splitting_mm_per_s": 0.1, "Vzz_1e21_V_per_m2": -1.13, "asymmetry": 0.4, "Vzz_axis": "along c (towards a neighbouring Pt)"}}, "mean_isomer_shift_mm_per_s": 1.68}, "ground_state": {"method": "r²SCAN", "program": "dft", "energy_above_hull_meV_per_atom": 71, "magnetic_order": "none"}, "notes_on_the_results": {"notes": ["At Sn2, a coarser mesh of k-points changes the quadrupole splitting by 0.01 mm/s.", "By Löwdin's projections, Sn1's valence shell holds 1.33 s and 2.71 p electrons, of which the p orbital along the axis of Vzz holds 1.03 electrons, and the two across it 0.84 each on average; Sn2's valence shell holds 1.37 s and 2.78 p electrons, of which the p orbital along the axis of Vzz holds 0.92 electrons, and the two across it 0.93 each on average. These counts move charge from anions to cations, so they compare only between sites with like neighbours, and to about 0.03 electron. In our tests an imbalance of under 0.2 electron followed the gradient poorly. In a few test crystals an s electron was worth about +3.6 mm/s of shift, and a p electron −0.4."]}, "run_times": {"this_property": ["r²SCAN single point with electric field gradients (10 atoms, 1,800 k-points): 28 s on 16 vCPUs (AMD EPYC).", "r²SCAN single point with electric field gradients (10 atoms, 800 k-points): 42 s on 4 vCPUs (AMD EPYC).", "r²SCAN single point (10 atoms, 384 k-points): 37 s on 4 vCPUs (AMD EPYC).", "Together these used 13 vCPU-minutes."]}}